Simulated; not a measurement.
{"formula": "Mg14MnSn", "space_group": "Amm2", "property": "Bader charges", "method": {"name": "r²SCAN, with Bader's analysis of the density", "program": "our DFT code", "known_error": "In our tests on over 100 crystals, our DFT code's and VASP's mean charges of an element differed by 0.01 e in the median, and by about 0.3 e at most, in perchlorates, where our DFT code's match a calculation with all the electrons."}, "notes": ["A Bader charge is not an oxidation state: in a salt it's usually smaller, and in an alloy it also counts how the atoms share the space.", "Our own script averages the atoms' charges, and gives any maximum of the density on a bond between two like atoms of a non-metal or metalloid to those atoms.", "Electrons between the atoms, as in an electride, count as an atom's unless the density has a maximum there.", "The values leave out spin–orbit coupling.", "The remaining notes are on the crystal's structure and ground state.", "r²SCAN can give a metal moments that are too large, or that the real one lacks, and can choose the wrong order."], "caution": "Some of these results are doubtful; see the notes after them.", "structure": {"cell": {"a": 10.233, "b": 6.275, "c": 10.949}, "sites": [["Mg", "2a", 0, 0, 0], ["Mg", "2a", 0, 0, 0.4997], ["Mg", "4c", 0.249, 0, 0.6669], ["Mg", "4c", 0.2535, 0, 0.1637], ["Mg", "4d", 0, 0.2494, 0.2511], ["Mg", "4e", 0.5, 0.2509, 0.7488], ["Mg", "8f", 0.2555, 0.2454, 0.9168], ["Mn", "2b", 0.5, 0, 0.0021], ["Sn", "2b", 0.5, 0, 0.5015]], "relaxed_in": "r²SCAN", "starting_structure": "a calculated one from the Alexandria database"}, "values": {"mean_charges_e": {"Mg": null, "Mn": -3.05, "Sn": -2.63}, "mean_basin_volumes_Å3": {"Mg": 14.4, "Mn": 49.8, "Sn": 48.3}, "electrons_outside_the_atoms_per_formula_unit": null}, "ground_state": {"method": "r²SCAN", "program": "our DFT code", "energy_above_hull_meV_per_atom": 48, "magnetic_order": "antiferromagnetic", "kind_of_order_is_decided_in_this_method": false}, "notes_on_the_results": {"notes": ["The density has maxima away from the nuclei, whose 5.22 electrons per formula unit belong to no atom.", "Some are so faint that a small change of the density could remove them. Mg has +0.78 e with them and about +0.41 without, so its charge is not settled.", "The basins leave out 15% of the cell, where the density is under 0.001 electrons per bohr³ or belongs to no atom.", "The remaining notes are on the crystal's structure and ground state.", "The magnetic order is undecided, since the lowest states are too close to rank with confidence."]}, "run_times": {"this_property": ["Our DFT code, r²SCAN single point with Bader charges (32 atoms, 324 k-points, spin-polarised): 6.2 min on 16 vCPUs (Intel Xeon)."]}}